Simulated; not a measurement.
{"material": "amorphous SiO₂/largely crystalline HfO₂ with an oxide layer of 50% Dy and 50% Ti", "family": "dipole layers between amorphous silica and largely crystalline hafnia", "design": {"dopant": "Dy", "codopant": "Ti", "share": 50}, "added_cations_1e14_per_cm2": {"Dy": 3.63, "Ti": 3.63}, "method": "Learned potentials made this structure. NEP89 quenched the two films, and PET-MAD relaxed them, and then, with every mass set to 25 u, melted the middle of the stack at 5000 K, held it at 3200 K for 4.5 ps, cooled it to 1400 K in 9 ps and then to 100 K, and relaxed it. r²SCAN in our DFT code at 500 eV (PAW, Γ point, dipole correction) then relaxed it for up to 12 steps, towards 0.12 eV/Å. Atoms tagged 0 stayed where the potentials put them, and those tagged 2 moved as one body. The undoped stacks' and crystalline oxides' values were calculated beforehand in our DFT code, with the same PAW files. A threshold shift is the vacuum step of a blank, which is the same stack with a layer of HfO₂, less this stack's. The learned potential is poor for open 4f shells, so it melted Y in place of Dy, and only the DFT relaxation tells the two apart. There Dy is trivalent, with its 4f electrons held in the core, so their levels are left out of the gap.", "check_against_measurements": "This method missed its check: for six elements, differences between mean shifts were 0.32 V off, where 0.25 was allowed and predicting no change gives 0.44. That supports a large change's direction, and not its size. The other quantities are unchecked. Measured with Dy alone, in other stacks: about −0.25 V from a 1 nm cap, of which an unknown share reached the interface (Van Elshocht et al., Journal of Vacuum Science and Technology B 27, 209, 2009). Measured with Ti alone, in other stacks: about +0.25 V for 1 nm of its oxide (Maeng et al., Applied Physics Letters 96, 082905, 2010).", "limits": "There is no silicon channel, gate metal or fixed charge, and the layer was put at the interface by hand. The potentials have no explicit long-range electrostatics. PET-MAD's energies favour large dipoles more than r²SCAN's do, so it probably exaggerates differences between layers. The slab's free faces can set its gap. The melt's height is fixed by an assumed volume for each oxide, which the added thickness mostly repeats.", "note": "This is one small glass. Its step scatters from glass to glass by 0.6 to 1.2 V, depending on the layer, so only the mean of many is a prediction. A state's shares are as our DFT code divides it among the atoms, and another division would give other shares.", "caution": "Some of these results are doubtful; see the notes after them.", "zero_of_the_shifts": "The blank only adds HfO₂ to HfO₂, which should shift nothing, yet its vacuum step lies 0.26 ± 0.05 V from that of the stack with no layer, for an unknown cause. So the zero of these shifts is unsure by about that much, and those from the blank were mostly more negative than the measured ones. This layer's mean shift is negative from the blank and positive from the stack with no layer, so the calculation doesn't show which way it moves a threshold.", "threshold_shift_of_all_cells_V": {"mean": -0.219, "standard_error": 0.068, "cells": 127, "mean_from_the_stack_with_no_layer": 0.053}, "r2SCAN": {"vacuum_step_hafnia_less_silica_eV": -2.079, "slab_gap_eV": 3.62, "highest_filled_state_shares": {"O": 0.95, "Si": 0.02, "Hf": 0.02, "Dy": 0.01, "Ti": 0.0}, "lowest_empty_state_shares": {"O": 0.21, "Si": 0.01, "Hf": 0.03, "Dy": 0.01, "Ti": 0.75}, "threshold_shift_V": 0.419, "largest_force_left_eV_per_angstrom": 0.114, "dopants": {"Dy": {"effective_coordination_number": 5.24, "oxygen_bond_angstrom": 2.249, "share_of_its_oxygens_on_Si": 0.42, "share_of_its_oxygens_on_Hf": 0.53}, "Ti": {"effective_coordination_number": 4.42, "oxygen_bond_angstrom": 1.863, "share_of_its_oxygens_on_Si": 0.41, "share_of_its_oxygens_on_Hf": 0.53}}, "Si_O_Si_bridges": 41, "oxygens_on_one_Si": 14, "O_O_bonds": 0}, "structure_from_the_learned_potentials": {"cell_angstrom": [10.5, 10.5, 29.0], "elements": "O O O O O O Si O O O O Si O Si O O O O O O Si Si O O O Si O O Si Si O O Si O O O Si Si O O O Si O Si O Si O O O O O Si Si Si O O Si Si O Si O Si O Si O O O Si O O O Si O Hf Hf O O Hf O Hf Hf O O Hf O O Hf O O O O O Hf Hf Hf O O O O O O Hf O Hf O O O Hf O Hf O Hf Hf Hf O O Hf O O O O O O Hf O O O O O O O O Hf O O O Hf Hf O O Hf Hf O O O O O O O Dy Ti O O Ti Dy Dy O O O Ti Dy O Ti O O O", "tags": "0111001010010010101010111001010000101100101101000110011100100100110111011222112211222222211111112221222212221112211111212111122211211221212221111111111111111111111111", "positions_angstrom": [[5.513, 0.102, 5.639], [9.454, 0.661, 9.86], [7.811, 7.905, 19.126], [6.089, 7.372, 10.726], [1.048, 9.253, 6.402], [4.401, 6.578, 8.527], [4.336, 3.312, 9.75], [0.268, 1.223, 5.598], [0.816, 3.401, 13.962], [9.171, 1.807, 7.584], [7.974, 6.078, 5.47], [0.132, 2.43, 15.106], [6.774, 4.021, 6.448], [9.333, 6.546, 8.211], [2.913, 1.704, 13.52], [2.059, 8.61, 8.716], [7.763, 2.256, 11.103], [5.366, 3.629, 8.53], [9.593, 6.645, 9.818], [2.837, 3.448, 9.089], [5.051, 7.726, 9.497], [8.251, 4.642, 6.248], [4.431, 4.561, 10.803], [3.015, 9.292, 14.451], [3.078, 4.341, 13.156], [6.03, 10.327, 8.653], [4.247, 4.987, 6.485], [6.74, 0.07, 10.128], [10.263, 1.562, 8.736], [2.292, 8.792, 10.285], [8.074, 7.434, 7.657], [4.642, 2.486, 6.231], [9.298, 1.867, 5.964], [9.106, 3.44, 5.526], [8.463, 0.043, 12.288], [2.879, 0.58, 6.138], [2.107, 3.048, 13.057], [0.354, 6.433, 10.846], [4.71, 0.629, 8.112], [7.489, 8.835, 5.543], [10.092, 1.168, 14.235], [4.408, 0.924, 6.522], [7.092, 7.04, 13.351], [9.124, 10.401, 13.827], [7.22, 0.104, 7.599], [4.47, 4.678, 12.417], [5.75, 8.758, 8.416], [9.016, 5.047, 7.638], [2.831, 7.26, 6.582], [1.75, 2.844, 11.482], [2.173, 10.21, 10.986], [1.318, 0.357, 6.518], [1.547, 7.996, 7.309], [1.531, 3.607, 10.061], [1.211, 5.164, 10.348], [1.35, 7.691, 11.01], [7.268, 7.373, 6.223], [4.265, 6.544, 6.905], [5.161, 7.727, 15.228], [5.257, 3.793, 6.917], [1.049, 0.831, 8.055], [4.596, 9.006, 14.398], [5.643, 7.14, 6.263], [7.098, 10.354, 5.988], [4.525, 1.96, 10.598], [3.907, 8.471, 10.393], [0.276, 7.023, 7.591], [8.138, 0.714, 10.834], [5.154, 8.809, 12.827], [0.239, 2.958, 9.367], [8.124, 0.929, 5.326], [5.813, 7.355, 12.341], [2.094, 9.881, 19.946], [0.405, 1.931, 23.244], [0.406, 7.186, 23.242], [5.658, 3.084, 23.665], [10.359, 7.863, 19.18], [3.834, 0.67, 19.08], [9.159, 8.335, 23.666], [9.156, 9.77, 22.138], [1.609, 8.75, 18.158], [3.92, 4.834, 17.776], [2.15, 8.333, 23.668], [7.405, 7.187, 23.247], [7.405, 0.681, 21.657], [3.905, 0.681, 21.655], [2.156, 4.52, 22.145], [5.656, 8.335, 23.674], [9.156, 5.893, 23.615], [4.389, 7.425, 17.734], [2.511, 6.45, 15.58], [2.278, 7.15, 19.21], [9.13, 8.895, 17.904], [7.084, 6.632, 15.532], [7.298, 0.978, 19.566], [9.139, 5.033, 19.934], [7.409, 3.408, 21.85], [3.906, 5.932, 21.66], [0.409, 5.924, 21.662], [5.203, 10.496, 14.785], [0.407, 3.398, 21.853], [3.905, 7.183, 23.246], [5.653, 0.643, 23.612], [2.154, 9.768, 22.137], [0.17, 10.265, 18.011], [0.405, 8.648, 21.844], [2.158, 5.891, 23.616], [5.657, 4.524, 22.141], [2.302, 1.883, 19.507], [5.99, 8.629, 18.36], [0.365, 5.04, 17.843], [5.655, 9.772, 22.142], [9.159, 4.522, 22.144], [7.312, 6.005, 19.566], [5.7, 9.982, 19.92], [7.606, 5.342, 17.624], [0.479, 0.894, 19.604], [7.675, 10.438, 17.852], [2.154, 3.08, 23.673], [5.248, 10.252, 17.368], [3.906, 3.406, 21.856], [5.586, 7.204, 19.847], [5.686, 4.667, 19.794], [3.961, 6.053, 19.469], [2.196, 4.751, 19.992], [9.154, 0.641, 23.61], [3.906, 8.655, 21.857], [0.405, 0.674, 21.658], [6.37, 2.163, 16.404], [9.085, 10.43, 20.025], [7.404, 5.934, 21.662], [0.218, 8.161, 16.687], [5.587, 3.313, 17.935], [9.156, 3.083, 23.67], [5.654, 5.893, 23.615], [7.924, 10.48, 14.943], [7.406, 1.937, 23.24], [0.538, 6.025, 19.569], [7.405, 8.655, 21.856], [2.154, 0.638, 23.609], [3.904, 1.933, 23.241], [9.146, 3.873, 17.814], [2.822, 10.15, 17.516], [7.627, 2.771, 18.68], [9.511, 3.146, 16.026], [4.713, 6.244, 12.724], [5.624, 3.674, 12.947], [3.89, 2.187, 17.448], [10.385, 2.585, 18.785], [3.171, 0.802, 15.682], [6.592, 0.433, 16.147], [5.631, 5.291, 15.799], [9.977, 9.054, 13.897], [8.658, 5.773, 13.049], [0.575, 7.448, 14.707], [2.0, 3.408, 17.986], [7.382, 8.166, 16.723], [7.646, 5.209, 11.55], [1.398, 2.099, 16.107], [4.101, 6.286, 16.27], [3.878, 0.46, 11.924], [8.991, 6.31, 14.863], [7.302, 3.599, 12.214], [10.32, 6.246, 12.388], [8.45, 4.03, 13.542], [5.417, 1.955, 19.423]]}, "structure_after_r2SCAN": {"cell_angstrom": [10.5, 10.5, 29.0], "elements": "O O O O O O Si O O O O Si O Si O O O O O O Si Si O O O Si O O Si Si O O Si O O O Si Si O O O Si O Si O Si O O O O O Si Si Si O O Si Si O Si O Si O Si O O O Si O O O Si O Hf Hf O O Hf O Hf Hf O O Hf O O Hf O O O O O Hf Hf Hf O O O O O O Hf O Hf O O O Hf O Hf O Hf Hf Hf O O Hf O O O O O O Hf O O O O O O O O Hf O O O Hf Hf O O Hf Hf O O O O O O O Dy Ti O O Ti Dy Dy O O O Ti Dy O Ti O O O", "tags": "0111001010010010101010111001010000101100101101000110011100100100110111011222112211222222211111112221222212221112211111212111122211211221212221111111111111111111111111", "positions_angstrom": [[5.513, 0.102, 5.639], [9.461, 0.671, 9.854], [7.65, 8.323, 18.744], [6.16, 7.346, 10.596], [1.048, 9.253, 6.402], [4.401, 6.578, 8.527], [4.332, 3.386, 9.747], [0.268, 1.223, 5.598], [0.759, 3.648, 13.834], [9.171, 1.807, 7.584], [7.974, 6.078, 5.47], [0.159, 2.563, 14.92], [6.774, 4.021, 6.448], [9.333, 6.546, 8.211], [2.931, 2.017, 13.465], [2.059, 8.61, 8.716], [7.71, 2.346, 10.895], [5.366, 3.629, 8.53], [9.572, 6.684, 9.815], [2.837, 3.448, 9.089], [5.046, 7.726, 9.466], [8.251, 4.642, 6.248], [4.418, 4.708, 10.714], [3.308, 9.784, 14.07], [2.976, 4.629, 12.993], [6.03, 10.327, 8.653], [4.247, 4.987, 6.485], [6.74, 0.081, 10.111], [10.263, 1.562, 8.736], [2.306, 8.798, 10.279], [8.074, 7.434, 7.657], [4.642, 2.486, 6.231], [9.298, 1.867, 5.964], [9.106, 3.44, 5.526], [8.412, 0.242, 12.258], [2.879, 0.58, 6.138], [2.07, 3.292, 12.959], [0.358, 6.464, 10.797], [4.71, 0.629, 8.112], [7.489, 8.835, 5.543], [10.272, 1.287, 13.994], [4.408, 0.924, 6.522], [7.142, 7.074, 13.177], [9.244, 10.547, 13.671], [7.22, 0.104, 7.599], [4.419, 4.876, 12.319], [5.75, 8.758, 8.416], [9.016, 5.047, 7.638], [2.831, 7.26, 6.582], [1.709, 2.925, 11.425], [2.17, 10.239, 10.92], [1.318, 0.357, 6.518], [1.547, 7.996, 7.309], [1.508, 3.654, 9.99], [1.213, 5.222, 10.238], [1.34, 7.72, 11.024], [7.268, 7.373, 6.223], [4.265, 6.544, 6.905], [5.199, 8.01, 14.951], [5.257, 3.793, 6.917], [1.049, 0.831, 8.055], [4.85, 9.342, 14.082], [5.643, 7.14, 6.263], [7.098, 10.354, 5.988], [4.578, 2.091, 10.652], [3.899, 8.417, 10.394], [0.276, 7.023, 7.591], [8.104, 0.789, 10.76], [5.378, 8.973, 12.564], [0.22, 2.986, 9.32], [8.124, 0.929, 5.326], [5.876, 7.451, 12.185], [1.864, 10.318, 19.605], [0.21, 2.36, 22.838], [0.211, 7.614, 22.836], [5.464, 3.513, 23.26], [10.19, 8.278, 18.791], [3.622, 1.167, 18.903], [8.965, 8.764, 23.261], [8.962, 10.199, 21.732], [1.479, 9.175, 17.792], [3.719, 5.236, 17.418], [1.956, 8.762, 23.262], [7.21, 7.616, 22.841], [7.21, 1.11, 21.252], [3.71, 1.11, 21.25], [1.961, 4.948, 21.739], [5.461, 8.764, 23.269], [8.961, 6.322, 23.21], [4.191, 7.823, 17.341], [2.415, 6.765, 15.195], [2.1, 7.587, 18.877], [8.998, 9.268, 17.463], [7.045, 6.791, 15.35], [7.114, 1.39, 19.179], [8.969, 5.448, 19.542], [7.214, 3.836, 21.445], [3.711, 6.361, 21.254], [0.214, 6.353, 21.257], [5.533, 10.853, 14.24], [0.212, 3.827, 21.447], [3.71, 7.612, 22.841], [5.458, 1.072, 23.206], [1.96, 10.197, 21.731], [0.029, 10.667, 17.597], [0.211, 9.077, 21.438], [1.964, 6.32, 23.211], [5.462, 4.953, 21.735], [2.088, 2.342, 19.228], [5.84, 9.047, 17.924], [0.207, 5.436, 17.425], [5.46, 10.201, 21.737], [8.965, 4.951, 21.738], [7.149, 6.436, 19.18], [5.485, 10.396, 19.475], [7.481, 5.719, 17.248], [0.272, 1.295, 19.209], [7.462, 10.777, 17.523], [1.959, 3.509, 23.268], [5.185, 10.518, 16.654], [3.711, 3.835, 21.45], [5.421, 7.623, 19.419], [5.522, 5.096, 19.399], [3.776, 6.479, 19.066], [2.004, 5.179, 19.596], [8.96, 1.07, 23.205], [3.712, 9.084, 21.452], [0.21, 1.103, 21.253], [6.209, 2.543, 16.043], [8.917, 10.862, 19.64], [7.21, 6.362, 21.257], [0.142, 8.49, 16.344], [5.448, 3.737, 17.555], [8.961, 3.512, 23.264], [5.459, 6.322, 23.209], [8.201, 10.669, 14.934], [7.211, 2.366, 22.834], [0.355, 6.437, 19.159], [7.21, 9.084, 21.45], [1.96, 1.067, 23.203], [3.71, 2.362, 22.835], [9.025, 4.222, 17.415], [2.832, 10.537, 17.325], [7.475, 3.167, 18.286], [9.457, 3.235, 15.777], [4.704, 6.434, 12.626], [5.522, 3.847, 12.902], [3.783, 2.59, 17.218], [10.229, 3.023, 18.462], [3.386, 1.14, 15.493], [6.644, 0.832, 15.746], [5.492, 5.523, 15.584], [10.015, 9.153, 13.614], [8.6, 5.7, 12.904], [0.391, 7.449, 14.472], [1.863, 3.806, 17.635], [7.331, 8.44, 16.367], [7.589, 5.209, 11.415], [1.42, 2.306, 15.929], [3.998, 6.646, 15.902], [3.755, 0.617, 11.943], [8.932, 6.3, 14.736], [7.148, 3.612, 12.053], [10.288, 6.202, 12.315], [8.327, 3.971, 13.382], [5.289, 2.385, 19.115]]}, "notes_on_the_results": {"known_limit": "Where our DFT code holds a lanthanide's 4f shell in the core, it uses pslibrary's PAW files with an added f projector. That projector was set by agreement with VASP, so a repeat in VASP isn't wholly independent. "}, "run_times": ["melt and quench of 2 cells with the learned potential PET-MAD, 64 runs (166 atoms): 2,446 to 5,198 s each on 4 vCPUs (AMD EPYC, Intel Xeon).", "r²SCAN relaxation in our DFT code, 127 runs (166 atoms): 114 to 1,018 s each on 16 vCPUs (AMD EPYC, Intel Xeon).", "HSE06 single point in our DFT code, 4 runs (166 atoms): 541 to 1,932 s each on 16 vCPUs (AMD EPYC, Intel Xeon)."]}